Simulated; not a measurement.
{"formula": "Mg3Au2In", "space_group": "P4/mmm", "property": "relaxed structure and formation energy", "method": {"name": "r²SCAN", "program": "dft", "known_error": "On alloys and other crystals with few anions or none in our tests, it missed measured formation enthalpies by 0.05 eV per atom and volumes by 1.5% on average. Its competing phases and elements may have used any of our builds. Put on one zero, their energies agreed within 0.13 meV per atom in nine of ten, but about one magnetic run in fifty ended in another state."}, "notes": ["A learned potential took the relaxation's first steps, and DFT finished it. No distortion of lower symmetry was looked for, except any that an order of spins or orbitals brings, so the crystal may be unstable against one.", "The values with spin–orbit coupling rest on a further run, with no atom moved. All the others leave it out.", "The hull is built from a list of measured and predicted phases of these elements, in the same method. Most of those were relaxed by a learned potential and then loosely by DFT, which in a few left the potential's cell as it was.", "In our tests the cohesive energies of 22 transition metals missed by 0.4 eV per atom on average, and a compound carries its elements' errors in proportion.", "The states at the Fermi level are averaged over about 0.1 eV.", "A label such as Mg1 counts that element's sites, in the structure's order.", "The formation energy is relative to hcp Mg, fcc Au and tetragonal In."], "structure": {"cell": {"a": 3.276, "c": 10.768}, "sites": [["Mg", "1a", 0, 0, 0], ["Mg", "2g", 0, 0, 0.2994], ["Au", "2h", 0.5, 0.5, 0.1519], ["In", "1d", 0.5, 0.5, 0.5]], "relaxed_in": "r²SCAN", "before_relaxation": {"source": "a calculated one from the Alexandria database", "space_group": "P4/mmm", "cell": {"a": 3.261, "c": 11.334}, "sites": [["Mg", "1a", 0, 0, 0], ["Mg", "2g", 0, 0, 0.2918], ["Au", "2h", 0.5, 0.5, 0.1472], ["In", "1d", 0.5, 0.5, 0.5]]}}, "values": {"formation_energy_eV_per_atom": -0.459, "energy_above_hull_meV_per_atom": 29, "cohesive_energy_eV_per_atom": 2.85, "band_gap_eV": 0.0, "states_at_fermi_level_per_eV_per_atom": 0.3, "unenhanced_sommerfeld_coefficient_mJ_per_K2_per_mol_of_atoms": 0.71, "density_g_per_cm3": 8.36, "volume_Å3_per_atom": 19.26, "magnetic_order": "none", "formation_energy_with_spin_orbit_eV_per_atom": -0.465, "band_gap_with_spin_orbit_eV": 0.0, "states_at_fermi_level_with_spin_orbit_per_eV_per_atom": 0.3, "dimensions_of_bonding": 3, "is_polar": false, "nearest_neighbours_Å": {"Mg–Au": 2.81, "Mg–In": 3.17}, "neighbours": {"Mg1": "8 Au at 2.84 Å and 6 Mg (2 at 3.22 and 4 at 3.28 Å)", "Mg2": "4 Au at 2.81 Å, 4 In at 3.17 Å and 5 Mg (1 at 3.22 and 4 at 3.28 Å)", "Au": "8 Mg (4 at 2.81 and 4 at 2.84 Å) and 5 Au (1 at 3.27 and 4 at 3.28 Å)", "In": "8 Mg at 3.17 Å and 4 In at 3.28 Å"}, "shortest_distances_of_other_pairs_Å": {"Au–In": 3.75}, "lowest_mixture_of_other_formulas": [{"formula": "MgAuIn", "space_group": "F-43m", "share_of_atoms": 0.5, "formation_energy_eV_per_atom": -0.464, "structure_is_from": "Alexandria"}, {"formula": "Mg2Au", "space_group": "Pnma", "share_of_atoms": 0.5, "formation_energy_eV_per_atom": -0.512}], "energy_above_that_mixture_meV_per_atom": 29}, "notes_on_the_results": {"notes": ["Another structure of this formula, one from Alexandria in space group Pmc2_1, lies 7 meV per atom above the crystal.", "No lower state came from starting with parallel spins."]}, "run_times": {"relaxation_and_ground_state": ["The learned potential PET-MAD, first guess at the structure, which DFT may not use (6 atoms): 18 s on 4 vCPUs (AMD EPYC).", "r²SCAN single point, 5 runs (6 atoms): from 7 s (288 k-points, light settings) to 11 s (726 k-points) on 4 vCPUs (AMD EPYC), summing to 46 s.", "r²SCAN relaxation (6 atoms, 324 k-points, 4 steps): 14 s on 4 vCPUs (AMD EPYC).", "r²SCAN relaxation (6 atoms, 726 k-points, 5 steps): 9 s on 16 vCPUs (AMD EPYC).", "r²SCAN single point with band energies (6 atoms, 392 k-points, bands at 198 k-points): 21 s on 4 vCPUs (AMD EPYC).", "r²SCAN single point with density of states (6 atoms, 243 k-points, 1,944-point k-mesh for the density of states): 14 s on 4 vCPUs (AMD EPYC).", "r²SCAN+SOC single point with density of states (6 atoms, 243 k-points, 1,944-point k-mesh for the density of states): 19 s on 16 vCPUs (AMD EPYC).", "Together these used 15 vCPU-minutes."]}}